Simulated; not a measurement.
{"material": "amorphous Y₀.₈Ti₀.₂O₁.₆ on GaN", "family": "amorphous insulators on GaN and silicon carbide", "design": {"channel": "GaN", "host": "Y", "guest": "Ti", "share": 0.2, "nitrogen": 0}, "what": "one periodic stack of amorphous Y₀.₈Ti₀.₂O₁.₆ and GaN(0001), with two interfaces", "formula": "Ga120Ti8Y32H18N120O73", "method": "Quenched from the melt with the learned potential PET-MAD, and partly relaxed in r²SCAN with the channel's inner planes held. The barriers use this stack's line-up, HSE06 edges for the channel, and dielectric-dependent PBE0 edges for the vibrating glass. The channel is two mirrored halves, whose backs are capped with hydrogen and face each other across a gap.", "check_against_measurements": {"summary": "Barriers for holes were compared with 18 photoemission values from three groups, mostly of simple oxides on GaN. A change of insulator within one group's values was 0.63 eV off, against 1.03 eV for predicting no change, but among the metal oxides alone it was hardly better than predicting no change. Barriers for electrons failed the same check (1.6 eV off, no better than no change), and oxynitrides, the interface's own dipole and the other properties are unchecked.", "properties": {"barrier for holes": {"bar": "missed, with an error in a change of 0.63 eV, where 0.5 was allowed and predicting no change gives 1.03", "least_change_taken_as_resolved": "0.65 eV"}}, "failed": {"barrier for electrons": "an error in a change of 1.63 eV, against a bar of 0.50 and 1.60 for predicting no change"}}, "known_limit": "Against 12 measured cases on GaN and SiC, ten of this method's conduction edges were within about 0.8 eV, as often high as low. MgO's was about 3 eV too low, and that of an oxide of Al and Ti 1.5 eV too high. So a change in the barrier for electrons between insulators was no better than predicting none.", "caveats": ["By our own rule, a cell is partly crystallised if its cations' strongest Bragg peak is over half a perfect crystal's. Glassy ones have 0.15 to 0.4 of it, and some lie between.", "The hybrid's gaps of these glasses can miss those of real films by about 2 eV either way. Silica's is 9.9 eV against a measured 8.9 (Afanas'ev and Stesmans, 2000), and MgO's barriers on GaN are 2.3 eV for holes and 0.1 for electrons, against a measured 1.2 and 2.8 (Supardan and colleagues, 2019)."], "quench_ps": 13.8, "partly_crystallised": false, "strongest_bragg_peak_of_the_cations": 0.286, "barriers_ev": {"electrons": 0.515, "holes": 1.84}, "r2scan_gap_at_one_k_point_ev": 2.108, "largest_force_left_ev_angstrom": 0.116, "structure_from_learned_potential": {"lattice_angstrom": [[9.567, 5.524, 0.0], [-9.567, 5.524, 0.0], [0.0, 0.0, 45.393]], "sites_fractional": [["Ga", 0.9956, 0.4902, 0.6172], ["Ga", 0.1717, 0.836, 0.6171], ["Ga", 0.006, 0.9998, 0.6189], ["Ga", 0.1643, 0.3289, 0.6178], ["Ga", 0.3292, 0.6609, 0.6189], ["Ga", 0.3399, 0.1767, 0.6184], ["Ga", 0.506, 0.5023, 0.6191], ["Ga", 0.663, 0.8305, 0.6185], ["Ga", 0.5, 0.0026, 0.6184], ["Ga", 0.6699, 0.3391, 0.6173], ["Ga", 0.8483, 0.6701, 0.6182], ["Ga", 0.8324, 0.1652, 0.6196], ["N", 0.1639, 0.6624, 0.6045], ["N", 0.3367, 0.0059, 0.6039], ["N", 0.1679, 0.1667, 0.6038], ["N", 0.3345, 0.4969, 0.6049], ["N", 0.4957, 0.8313, 0.6045], ["N", 0.5045, 0.3388, 0.6031], ["N", 0.675, 0.6688, 0.6051], ["N", 0.8346, 0.9989, 0.6056], ["N", 0.6687, 0.1683, 0.6046], ["N", 0.8372, 0.5005, 0.6027], ["N", 0.0063, 0.8369, 0.6031], ["N", 0.9985, 0.327, 0.6034], ["Ga", 0.1663, 0.666, 0.5612], ["Ga", 0.334, 0.0012, 0.5611], ["Ga", 0.1667, 0.1663, 0.5611], ["Ga", 0.3337, 0.4995, 0.5614], ["Ga", 0.4992, 0.8331, 0.5613], ["Ga", 0.5003, 0.3341, 0.5608], ["Ga", 0.6679, 0.6668, 0.5617], ["Ga", 0.8339, 0.0001, 0.5619], ["Ga", 0.6672, 0.1669, 0.5614], ["Ga", 0.8338, 0.5002, 0.5605], ["Ga", 0.0005, 0.8339, 0.5607], ["Ga", 0.9995, 0.332, 0.5607], ["N", 0.0, 0.5, 0.5468], ["N", 0.1667, 0.8333, 0.5468], ["N", 0.0, 0.0, 0.5468], ["N", 0.1667, 0.3333, 0.5468], ["N", 0.3333, 0.6667, 0.5468], ["N", 0.3333, 0.1667, 0.5468], ["N", 0.5, 0.5, 0.5468], ["N", 0.6667, 0.8333, 0.5468], ["N", 0.5, 0.0, 0.5468], ["N", 0.6667, 0.3333, 0.5468], ["N", 0.8333, 0.6667, 0.5468], ["N", 0.8333, 0.1667, 0.5468], ["Ga", 0.0, 0.5, 0.5037], ["Ga", 0.1667, 0.8333, 0.5037], ["Ga", 0.0, 0.0, 0.5037], ["Ga", 0.1667, 0.3333, 0.5037], ["Ga", 0.3333, 0.6667, 0.5037], ["Ga", 0.3333, 0.1667, 0.5037], ["Ga", 0.5, 0.5, 0.5037], ["Ga", 0.6667, 0.8333, 0.5037], ["Ga", 0.5, 0.0, 0.5037], ["Ga", 0.6667, 0.3333, 0.5037], ["Ga", 0.8333, 0.6667, 0.5037], ["Ga", 0.8333, 0.1667, 0.5037], ["N", 0.1667, 0.6667, 0.4896], ["N", 0.3333, 1.0, 0.4896], ["N", 0.1667, 0.1667, 0.4896], ["N", 0.3333, 0.5, 0.4896], ["N", 0.5, 0.8333, 0.4896], ["N", 0.5, 0.3333, 0.4896], ["N", 0.6667, 0.6667, 0.4896], ["N", 0.8333, 1.0, 0.4896], ["N", 0.6667, 0.1667, 0.4896], ["N", 0.8333, 0.5, 0.4896], ["N", 0.0, 0.8333, 0.4896], ["N", 1.0, 0.3333, 0.4896], ["Ga", 0.1667, 0.6667, 0.4465], ["Ga", 0.3333, 1.0, 0.4465], ["Ga", 0.1667, 0.1667, 0.4465], ["Ga", 0.3333, 0.5, 0.4465], ["Ga", 0.5, 0.8333, 0.4465], ["Ga", 0.5, 0.3333, 0.4465], ["Ga", 0.6667, 0.6667, 0.4465], ["Ga", 0.8333, 1.0, 0.4465], ["Ga", 0.6667, 0.1667, 0.4465], ["Ga", 0.8333, 0.5, 0.4465], ["Ga", 0.0, 0.8333, 0.4465], ["Ga", 1.0, 0.3333, 0.4465], ["N", 0.0, 0.5, 0.4324], ["N", 0.1667, 0.8333, 0.4324], ["N", 0.0, 0.0, 0.4324], ["N", 0.1667, 0.3333, 0.4324], ["N", 0.3333, 0.6667, 0.4324], ["N", 0.3333, 0.1667, 0.4324], ["N", 0.5, 0.5, 0.4324], ["N", 0.6667, 0.8333, 0.4324], ["N", 0.5, 0.0, 0.4324], ["N", 0.6667, 0.3333, 0.4324], ["N", 0.8333, 0.6667, 0.4324], ["N", 0.8333, 0.1667, 0.4324], ["Ga", 0.0, 0.5, 0.3892], ["Ga", 0.1667, 0.8333, 0.3892], ["Ga", 0.0, 0.0, 0.3892], ["Ga", 0.1667, 0.3333, 0.3892], ["Ga", 0.3333, 0.6667, 0.3892], ["Ga", 0.3333, 0.1667, 0.3892], ["Ga", 0.5, 0.5, 0.3892], ["Ga", 0.6667, 0.8333, 0.3892], ["Ga", 0.5, 0.0, 0.3892], ["Ga", 0.6667, 0.3333, 0.3892], ["Ga", 0.8333, 0.6667, 0.3892], ["Ga", 0.8333, 0.1667, 0.3892], ["N", 0.1667, 0.6667, 0.3751], ["N", 0.3333, 1.0, 0.3751], ["N", 0.1667, 0.1667, 0.3751], ["N", 0.3333, 0.5, 0.3751], ["N", 0.5, 0.8333, 0.3751], ["N", 0.5, 0.3333, 0.3751], ["N", 0.6667, 0.6667, 0.3751], ["N", 0.8333, 1.0, 0.3751], ["N", 0.6667, 0.1667, 0.3751], ["N", 0.8333, 0.5, 0.3751], ["N", 0.0, 0.8333, 0.3751], ["N", 1.0, 0.3333, 0.3751], ["H", 0.3333, 1.0, 0.3527], ["H", 0.1667, 0.1667, 0.3527], ["H", 0.3333, 0.5, 0.3527], ["H", 0.5, 0.8333, 0.3527], ["H", 0.6667, 0.6667, 0.3527], ["H", 0.6667, 0.1667, 0.3527], ["H", 0.8333, 0.5, 0.3527], ["H", 0.0, 0.8333, 0.3527], ["H", 1.0, 0.3333, 0.3527], ["Ga", 0.9987, 0.5013, 0.9997], ["Ga", 0.1703, 0.8342, 0.0], ["Ga", 0.005, 0.0016, 0.0008], ["Ga", 0.157, 0.3301, 0.0014], ["Ga", 0.3414, 0.671, 0.0005], ["Ga", 0.3335, 0.1709, 1.0], ["Ga", 0.4929, 0.4985, 0.9982], ["Ga", 0.6784, 0.8403, 0.9999], ["Ga", 0.5052, 0.003, 0.0002], ["Ga", 0.6629, 0.3393, 0.9986], ["Ga", 0.8342, 0.6666, 0.0001], ["Ga", 0.8305, 0.1751, 0.001], ["N", 0.1695, 0.6676, 0.0133], ["N", 0.3353, 0.0023, 0.0133], ["N", 0.1681, 0.1681, 0.0151], ["N", 0.3288, 0.4986, 0.0139], ["N", 0.5079, 0.8375, 0.0144], ["N", 0.4979, 0.3366, 0.0141], ["N", 0.6646, 0.6657, 0.0131], ["N", 0.8403, 0.0097, 0.0144], ["N", 0.6637, 0.173, 0.0144], ["N", 0.8331, 0.5007, 0.0142], ["N", 0.0026, 0.8328, 0.0142], ["N", 0.9965, 0.3378, 0.0155], ["Ga", 0.1669, 0.6664, 0.0568], ["Ga", 0.3338, 0.0006, 0.0567], ["Ga", 0.1672, 0.1668, 0.0575], ["Ga", 0.3333, 0.4997, 0.0569], ["Ga", 0.5014, 0.8341, 0.0571], ["Ga", 0.5001, 0.334, 0.0568], ["Ga", 0.6659, 0.6661, 0.0565], ["Ga", 0.8344, 0.0015, 0.0571], ["Ga", 0.6663, 0.168, 0.0571], ["Ga", 0.8332, 0.4996, 0.0569], ["Ga", 0.0003, 0.833, 0.0572], ["Ga", 0.9995, 0.334, 0.0577], ["N", 0.0, 0.5, 0.0713], ["N", 0.1667, 0.8333, 0.0713], ["N", 0.0, 0.0, 0.0713], ["N", 0.1667, 0.3333, 0.0713], ["N", 0.3333, 0.6667, 0.0713], ["N", 0.3333, 0.1667, 0.0713], ["N", 0.5, 0.5, 0.0713], ["N", 0.6667, 0.8333, 0.0713], ["N", 0.5, 0.0, 0.0713], ["N", 0.6667, 0.3333, 0.0713], ["N", 0.8333, 0.6667, 0.0713], ["N", 0.8333, 0.1667, 0.0713], ["Ga", 0.0, 0.5, 0.1144], ["Ga", 0.1667, 0.8333, 0.1144], ["Ga", 0.0, 0.0, 0.1144], ["Ga", 0.1667, 0.3333, 0.1144], ["Ga", 0.3333, 0.6667, 0.1144], ["Ga", 0.3333, 0.1667, 0.1144], ["Ga", 0.5, 0.5, 0.1144], ["Ga", 0.6667, 0.8333, 0.1144], ["Ga", 0.5, 0.0, 0.1144], ["Ga", 0.6667, 0.3333, 0.1144], ["Ga", 0.8333, 0.6667, 0.1144], ["Ga", 0.8333, 0.1667, 0.1144], ["N", 0.1667, 0.6667, 0.1285], ["N", 0.3333, 1.0, 0.1285], ["N", 0.1667, 0.1667, 0.1285], ["N", 0.3333, 0.5, 0.1285], ["N", 0.5, 0.8333, 0.1285], ["N", 0.5, 0.3333, 0.1285], ["N", 0.6667, 0.6667, 0.1285], ["N", 0.8333, 1.0, 0.1285], ["N", 0.6667, 0.1667, 0.1285], ["N", 0.8333, 0.5, 0.1285], ["N", 0.0, 0.8333, 0.1285], ["N", 1.0, 0.3333, 0.1285], ["Ga", 0.1667, 0.6667, 0.1716], ["Ga", 0.3333, 1.0, 0.1716], ["Ga", 0.1667, 0.1667, 0.1716], ["Ga", 0.3333, 0.5, 0.1716], ["Ga", 0.5, 0.8333, 0.1716], ["Ga", 0.5, 0.3333, 0.1716], ["Ga", 0.6667, 0.6667, 0.1716], ["Ga", 0.8333, 1.0, 0.1716], ["Ga", 0.6667, 0.1667, 0.1716], ["Ga", 0.8333, 0.5, 0.1716], ["Ga", 0.0, 0.8333, 0.1716], ["Ga", 1.0, 0.3333, 0.1716], ["N", 0.0, 0.5, 0.1857], ["N", 0.1667, 0.8333, 0.1857], ["N", 0.0, 0.0, 0.1857], ["N", 0.1667, 0.3333, 0.1857], ["N", 0.3333, 0.6667, 0.1857], ["N", 0.3333, 0.1667, 0.1857], ["N", 0.5, 0.5, 0.1857], ["N", 0.6667, 0.8333, 0.1857], ["N", 0.5, 0.0, 0.1857], ["N", 0.6667, 0.3333, 0.1857], ["N", 0.8333, 0.6667, 0.1857], ["N", 0.8333, 0.1667, 0.1857], ["Ga", 0.0, 0.5, 0.2289], ["Ga", 0.1667, 0.8333, 0.2289], ["Ga", 0.0, 0.0, 0.2289], ["Ga", 0.1667, 0.3333, 0.2289], ["Ga", 0.3333, 0.6667, 0.2289], ["Ga", 0.3333, 0.1667, 0.2289], ["Ga", 0.5, 0.5, 0.2289], ["Ga", 0.6667, 0.8333, 0.2289], ["Ga", 0.5, 0.0, 0.2289], ["Ga", 0.6667, 0.3333, 0.2289], ["Ga", 0.8333, 0.6667, 0.2289], ["Ga", 0.8333, 0.1667, 0.2289], ["N", 0.1667, 0.6667, 0.243], ["N", 0.3333, 1.0, 0.243], ["N", 0.1667, 0.1667, 0.243], ["N", 0.3333, 0.5, 0.243], ["N", 0.5, 0.8333, 0.243], ["N", 0.5, 0.3333, 0.243], ["N", 0.6667, 0.6667, 0.243], ["N", 0.8333, 1.0, 0.243], ["N", 0.6667, 0.1667, 0.243], ["N", 0.8333, 0.5, 0.243], ["N", 0.0, 0.8333, 0.243], ["N", 1.0, 0.3333, 0.243], ["H", 0.3333, 1.0, 0.2654], ["H", 0.1667, 0.1667, 0.2654], ["H", 0.3333, 0.5, 0.2654], ["H", 0.5, 0.8333, 0.2654], ["H", 0.6667, 0.6667, 0.2654], ["H", 0.6667, 0.1667, 0.2654], ["H", 0.8333, 0.5, 0.2654], ["H", 0.0, 0.8333, 0.2654], ["H", 1.0, 0.3333, 0.2654], ["O", 0.8427, 0.7337, 0.8996], ["O", 0.3474, 0.151, 0.7675], ["O", 0.832, 0.1659, 0.662], ["Y", 0.2688, 0.3103, 0.9351], ["O", 0.3137, 0.642, 0.6598], ["O", 0.0622, 0.3093, 0.8457], ["O", 0.33, 0.1748, 0.9589], ["Y", 0.8341, 0.9679, 0.683], ["O", 0.8001, 0.2309, 0.8174], ["O", 0.344, 0.5908, 0.852], ["O", 0.905, 0.3497, 0.8895], ["O", 0.6202, 0.3986, 0.7693], ["Y", 0.9156, 0.9037, 0.8102], ["O", 0.1271, 0.7677, 0.7716], ["O", 0.0138, 0.9913, 0.9604], ["O", 0.1308, 0.9752, 0.7277], ["O", 0.9858, 0.4515, 0.6579], ["O", 0.3436, 0.2065, 0.6579], ["O", 0.8939, 0.6655, 0.6577], ["Y", 0.8517, 0.5899, 0.865], ["O", 0.7449, 0.6949, 0.8404], ["Y", 0.7423, 0.8303, 0.8751], ["Y", 0.832, 0.1398, 0.7456], ["O", 0.6461, 0.8372, 0.6587], ["O", 0.346, 0.3237, 0.7258], ["Y", 0.1417, 0.1758, 0.8625], ["Ti", 0.475, 0.2791, 0.7382], ["O", 0.7625, 0.7588, 0.7129], ["O", 0.6414, 0.3809, 0.715], ["Ti", 0.4993, 0.9439, 0.8672], ["Y", 0.1382, 0.1579, 0.7516], ["O", 0.9182, 0.0128, 0.8511], ["Y", 0.0325, 0.3857, 0.8025], ["O", 0.1878, 0.9787, 0.9036], ["Y", 0.5513, 0.8513, 0.9354], ["O", 0.1909, 0.8427, 0.6575], ["Y", 0.4643, 0.8272, 0.6832], ["O", 0.7046, 0.4237, 0.8309], ["Y", 0.2181, 0.0254, 0.6807], ["O", 0.4345, 0.6472, 0.7182], ["O", 0.9984, 0.5052, 0.9582], ["Y", 0.3564, 0.0226, 0.9354], ["Y", 0.3241, 0.9437, 0.749], ["O", 0.5091, 0.1656, 0.8131], ["Y", 0.9369, 0.7914, 0.7404], ["O", 0.0269, 0.7976, 0.8299], ["Y", 0.8135, 0.352, 0.9329], ["O", 0.6605, 0.3696, 0.9584], ["O", 0.0172, 0.5591, 0.8315], ["Y", 0.6159, 0.7889, 0.7448], ["O", 0.0733, 0.6684, 0.8926], ["O", 0.6877, 0.434, 0.8956], ["O", 0.3583, 0.8704, 0.8404], ["Ti", 0.7991, 0.4182, 0.7405], ["O", 0.5765, 0.7008, 0.789], ["O", 0.0177, 0.9918, 0.6598], ["O", 0.1099, 0.2914, 0.9625], ["Y", 0.9134, 0.093, 0.9391], ["Y", 0.1041, 0.4991, 0.8696], ["Ti", 0.3962, 0.5412, 0.8846], ["O", 0.2625, 0.7872, 0.7135], ["O", 0.4416, 0.1193, 0.7165], ["Y", 0.8252, 0.1622, 0.8624], ["O", 0.1849, 0.832, 0.9576], ["O", 0.6976, 0.2229, 0.7617], ["O", 0.9075, 0.4766, 0.777], ["O", 0.4671, 0.4843, 0.9574], ["Y", 0.1882, 0.8703, 0.8646], ["O", 0.7387, 0.0015, 0.9027], ["Y", 0.6592, 0.5534, 0.9326], ["O", 0.6775, 0.364, 0.6572], ["Y", 0.71, 0.5586, 0.6827], ["O", 0.1378, 0.0986, 0.8025], ["O", 0.2965, 0.1032, 0.8489], ["O", 0.7191, 0.8708, 0.9602], ["O", 0.2333, 0.5655, 0.7901], ["Y", 0.0058, 0.8316, 0.933], ["Ti", 0.0036, 0.3185, 0.6834], ["Y", 0.6426, 0.1998, 0.6852], ["O", 0.5552, 0.6754, 0.9029], ["O", 0.6091, 0.8943, 0.8474], ["Ti", 0.9995, 0.6624, 0.7987], ["O", 0.8752, 0.9533, 0.7631], ["Ti", 0.6831, 0.2818, 0.7999], ["O", 0.0326, 0.2642, 0.767], ["Y", 0.0797, 0.6466, 0.6815], ["O", 0.5906, 0.1318, 0.8727], ["O", 0.247, 0.5088, 0.9074], ["Y", 0.6257, 0.5464, 0.8041], ["Y", 0.5293, 0.2908, 0.8619], ["O", 0.4312, 0.8306, 0.7653], ["O", 0.8161, 0.1955, 0.9606], ["O", 0.9849, 0.1644, 0.7098], ["Y", 0.4186, 0.7379, 0.8105], ["O", 0.8451, 0.3141, 0.715], ["O", 0.8555, 0.6929, 0.7846], ["Y", 0.1848, 0.6455, 0.9353], ["O", 0.665, 0.9719, 0.7159], ["O", 0.5193, 0.5224, 0.6601], ["Ti", 0.3336, 0.1731, 0.8096], ["O", 0.3646, 0.6916, 0.9602], ["O", 0.9079, 0.5915, 0.7202], ["Y", 0.334, 0.4643, 0.6855], ["O", 0.0784, 0.1809, 0.9055], ["O", 0.8407, 0.6676, 0.9597], ["O", 0.5116, 0.001, 0.9595], ["O", 0.3796, 0.3645, 0.8859], ["O", 0.1421, 0.3218, 0.6596], ["O", 0.5037, 0.0145, 0.6593], ["Y", 0.2512, 0.6215, 0.744], ["O", 0.3947, 0.8699, 0.902], ["O", 0.4155, 0.3516, 0.8206], ["O", 0.1335, 0.471, 0.7069]]}, "structure_after_r2scan": {"lattice_angstrom": [[9.567, 5.524, 0.0], [-9.567, 5.524, 0.0], [0.0, 0.0, 45.393]], "sites_fractional": [["Ga", 0.9943, 0.488, 0.6171], ["Ga", 0.1702, 0.8337, 0.617], ["Ga", 0.0045, 0.9975, 0.6187], ["Ga", 0.1628, 0.3265, 0.6176], ["Ga", 0.3281, 0.6587, 0.6187], ["Ga", 0.3379, 0.1741, 0.6182], ["Ga", 0.5048, 0.5003, 0.6188], ["Ga", 0.6621, 0.8289, 0.6183], ["Ga", 0.4985, 0.0003, 0.6183], ["Ga", 0.6684, 0.3363, 0.6172], ["Ga", 0.8464, 0.6677, 0.6182], ["Ga", 0.8316, 0.163, 0.6195], ["N", 0.1627, 0.6603, 0.6046], ["N", 0.3353, 0.0035, 0.6039], ["N", 0.1664, 0.1647, 0.6036], ["N", 0.3333, 0.4948, 0.6049], ["N", 0.4946, 0.8294, 0.6045], ["N", 0.5032, 0.3366, 0.6031], ["N", 0.6736, 0.667, 0.6051], ["N", 0.8337, 0.9972, 0.6055], ["N", 0.6678, 0.1661, 0.6047], ["N", 0.836, 0.4984, 0.6028], ["N", 0.005, 0.8345, 0.6031], ["N", 0.9974, 0.3252, 0.6034], ["Ga", 0.1661, 0.6658, 0.5612], ["Ga", 0.3339, 0.001, 0.5611], ["Ga", 0.1666, 0.1662, 0.561], ["Ga", 0.3335, 0.4992, 0.5614], ["Ga", 0.499, 0.833, 0.5613], ["Ga", 0.5002, 0.3339, 0.5607], ["Ga", 0.6679, 0.6666, 0.5616], ["Ga", 0.8338, 0.0, 0.5618], ["Ga", 0.6671, 0.1667, 0.5613], ["Ga", 0.8337, 0.5, 0.5605], ["Ga", 0.0004, 0.8336, 0.5607], ["Ga", 0.9994, 0.3319, 0.5607], ["N", 0.0, 0.5, 0.5468], ["N", 0.1667, 0.8333, 0.5468], ["N", 0.0, 0.0, 0.5468], ["N", 0.1667, 0.3333, 0.5468], ["N", 0.3333, 0.6667, 0.5468], ["N", 0.3333, 0.1667, 0.5468], ["N", 0.5, 0.5, 0.5468], ["N", 0.6667, 0.8333, 0.5468], ["N", 0.5, 0.0, 0.5468], ["N", 0.6667, 0.3333, 0.5468], ["N", 0.8333, 0.6667, 0.5468], ["N", 0.8333, 0.1667, 0.5468], ["Ga", 0.0, 0.5, 0.5037], ["Ga", 0.1667, 0.8333, 0.5037], ["Ga", 0.0, 0.0, 0.5037], ["Ga", 0.1667, 0.3333, 0.5037], ["Ga", 0.3333, 0.6667, 0.5037], ["Ga", 0.3333, 0.1667, 0.5037], ["Ga", 0.5, 0.5, 0.5037], ["Ga", 0.6667, 0.8333, 0.5037], ["Ga", 0.5, 0.0, 0.5037], ["Ga", 0.6667, 0.3333, 0.5037], ["Ga", 0.8333, 0.6667, 0.5037], ["Ga", 0.8333, 0.1667, 0.5037], ["N", 0.1667, 0.6667, 0.4896], ["N", 0.3333, 1.0, 0.4896], ["N", 0.1667, 0.1667, 0.4896], ["N", 0.3333, 0.5, 0.4896], ["N", 0.5, 0.8333, 0.4896], ["N", 0.5, 0.3333, 0.4896], ["N", 0.6667, 0.6667, 0.4896], ["N", 0.8333, 1.0, 0.4896], ["N", 0.6667, 0.1667, 0.4896], ["N", 0.8333, 0.5, 0.4896], ["N", 0.0, 0.8333, 0.4896], ["N", 1.0, 0.3333, 0.4896], ["Ga", 0.1667, 0.6667, 0.4465], ["Ga", 0.3333, 1.0, 0.4465], ["Ga", 0.1667, 0.1667, 0.4465], ["Ga", 0.3333, 0.5, 0.4465], ["Ga", 0.5, 0.8333, 0.4465], ["Ga", 0.5, 0.3333, 0.4465], ["Ga", 0.6667, 0.6667, 0.4465], ["Ga", 0.8333, 1.0, 0.4465], ["Ga", 0.6667, 0.1667, 0.4465], ["Ga", 0.8333, 0.5, 0.4465], ["Ga", 0.0, 0.8333, 0.4465], ["Ga", 1.0, 0.3333, 0.4465], ["N", 0.0, 0.5, 0.4324], ["N", 0.1667, 0.8333, 0.4324], ["N", 0.0, 0.0, 0.4324], ["N", 0.1667, 0.3333, 0.4324], ["N", 0.3333, 0.6667, 0.4324], ["N", 0.3333, 0.1667, 0.4324], ["N", 0.5, 0.5, 0.4324], ["N", 0.6667, 0.8333, 0.4324], ["N", 0.5, 0.0, 0.4324], ["N", 0.6667, 0.3333, 0.4324], ["N", 0.8333, 0.6667, 0.4324], ["N", 0.8333, 0.1667, 0.4324], ["Ga", 0.0, 0.5, 0.3892], ["Ga", 0.1667, 0.8333, 0.3892], ["Ga", 0.0, 0.0, 0.3892], ["Ga", 0.1667, 0.3333, 0.3892], ["Ga", 0.3333, 0.6667, 0.3892], ["Ga", 0.3333, 0.1667, 0.3892], ["Ga", 0.5, 0.5, 0.3892], ["Ga", 0.6667, 0.8333, 0.3892], ["Ga", 0.5, 0.0, 0.3892], ["Ga", 0.6667, 0.3333, 0.3892], ["Ga", 0.8333, 0.6667, 0.3892], ["Ga", 0.8333, 0.1667, 0.3892], ["N", 0.1667, 0.6667, 0.3751], ["N", 0.3333, 1.0, 0.3751], ["N", 0.1667, 0.1667, 0.3751], ["N", 0.3333, 0.5, 0.3751], ["N", 0.5, 0.8333, 0.3751], ["N", 0.5, 0.3333, 0.3751], ["N", 0.6667, 0.6667, 0.3751], ["N", 0.8333, 1.0, 0.3751], ["N", 0.6667, 0.1667, 0.3751], ["N", 0.8333, 0.5, 0.3751], ["N", 0.0, 0.8333, 0.3751], ["N", 1.0, 0.3333, 0.3751], ["H", 0.3333, 1.0, 0.3527], ["H", 0.1667, 0.1667, 0.3527], ["H", 0.3333, 0.5, 0.3527], ["H", 0.5, 0.8333, 0.3527], ["H", 0.6667, 0.6667, 0.3527], ["H", 0.6667, 0.1667, 0.3527], ["H", 0.8333, 0.5, 0.3527], ["H", 0.0, 0.8333, 0.3527], ["H", 1.0, 0.3333, 0.3527], ["Ga", 0.997, 0.5004, 0.9998], ["Ga", 0.168, 0.8329, 0.0], ["Ga", 0.0031, 0.0011, 0.0007], ["Ga", 0.1559, 0.3294, 0.0013], ["Ga", 0.3397, 0.6703, 0.0004], ["Ga", 0.3323, 0.1698, 0.9999], ["Ga", 0.4911, 0.4974, 0.9982], ["Ga", 0.6762, 0.8395, 0.9999], ["Ga", 0.5033, 0.0021, 0.9998], ["Ga", 0.6613, 0.3382, 0.9986], ["Ga", 0.831, 0.6649, 0.0001], ["Ga", 0.8289, 0.1743, 0.001], ["N", 0.1681, 0.667, 0.0132], ["N", 0.3335, 0.001, 0.0131], ["N", 0.167, 0.1673, 0.0149], ["N", 0.3275, 0.4982, 0.0138], ["N", 0.5062, 0.8372, 0.0142], ["N", 0.4967, 0.3357, 0.014], ["N", 0.6627, 0.665, 0.0131], ["N", 0.8389, 0.0091, 0.0142], ["N", 0.6619, 0.1718, 0.0142], ["N", 0.8315, 0.4998, 0.0141], ["N", 0.0005, 0.8318, 0.0139], ["N", 0.9953, 0.3369, 0.0154], ["Ga", 0.1667, 0.6663, 0.0568], ["Ga", 0.3336, 0.0004, 0.0567], ["Ga", 0.167, 0.1667, 0.0574], ["Ga", 0.333, 0.4996, 0.0569], ["Ga", 0.5012, 0.8342, 0.0571], ["Ga", 0.4999, 0.3339, 0.0569], ["Ga", 0.6656, 0.6659, 0.0566], ["Ga", 0.8343, 0.0016, 0.0572], ["Ga", 0.6658, 0.1677, 0.0571], ["Ga", 0.8329, 0.4995, 0.057], ["Ga", 0.0, 0.8329, 0.0571], ["Ga", 0.9994, 0.334, 0.0577], ["N", 0.0, 0.5, 0.0713], ["N", 0.1667, 0.8333, 0.0713], ["N", 0.0, 0.0, 0.0713], ["N", 0.1667, 0.3333, 0.0713], ["N", 0.3333, 0.6667, 0.0713], ["N", 0.3333, 0.1667, 0.0713], ["N", 0.5, 0.5, 0.0713], ["N", 0.6667, 0.8333, 0.0713], ["N", 0.5, 0.0, 0.0713], ["N", 0.6667, 0.3333, 0.0713], ["N", 0.8333, 0.6667, 0.0713], ["N", 0.8333, 0.1667, 0.0713], ["Ga", 0.0, 0.5, 0.1144], ["Ga", 0.1667, 0.8333, 0.1144], ["Ga", 0.0, 0.0, 0.1144], ["Ga", 0.1667, 0.3333, 0.1144], ["Ga", 0.3333, 0.6667, 0.1144], ["Ga", 0.3333, 0.1667, 0.1144], ["Ga", 0.5, 0.5, 0.1144], ["Ga", 0.6667, 0.8333, 0.1144], ["Ga", 0.5, 0.0, 0.1144], ["Ga", 0.6667, 0.3333, 0.1144], ["Ga", 0.8333, 0.6667, 0.1144], ["Ga", 0.8333, 0.1667, 0.1144], ["N", 0.1667, 0.6667, 0.1285], ["N", 0.3333, 1.0, 0.1285], ["N", 0.1667, 0.1667, 0.1285], ["N", 0.3333, 0.5, 0.1285], ["N", 0.5, 0.8333, 0.1285], ["N", 0.5, 0.3333, 0.1285], ["N", 0.6667, 0.6667, 0.1285], ["N", 0.8333, 1.0, 0.1285], ["N", 0.6667, 0.1667, 0.1285], ["N", 0.8333, 0.5, 0.1285], ["N", 0.0, 0.8333, 0.1285], ["N", 1.0, 0.3333, 0.1285], ["Ga", 0.1667, 0.6667, 0.1716], ["Ga", 0.3333, 1.0, 0.1716], ["Ga", 0.1667, 0.1667, 0.1716], ["Ga", 0.3333, 0.5, 0.1716], ["Ga", 0.5, 0.8333, 0.1716], ["Ga", 0.5, 0.3333, 0.1716], ["Ga", 0.6667, 0.6667, 0.1716], ["Ga", 0.8333, 1.0, 0.1716], ["Ga", 0.6667, 0.1667, 0.1716], ["Ga", 0.8333, 0.5, 0.1716], ["Ga", 0.0, 0.8333, 0.1716], ["Ga", 1.0, 0.3333, 0.1716], ["N", 0.0, 0.5, 0.1857], ["N", 0.1667, 0.8333, 0.1857], ["N", 0.0, 0.0, 0.1857], ["N", 0.1667, 0.3333, 0.1857], ["N", 0.3333, 0.6667, 0.1857], ["N", 0.3333, 0.1667, 0.1857], ["N", 0.5, 0.5, 0.1857], ["N", 0.6667, 0.8333, 0.1857], ["N", 0.5, 0.0, 0.1857], ["N", 0.6667, 0.3333, 0.1857], ["N", 0.8333, 0.6667, 0.1857], ["N", 0.8333, 0.1667, 0.1857], ["Ga", 0.0, 0.5, 0.2289], ["Ga", 0.1667, 0.8333, 0.2289], ["Ga", 0.0, 0.0, 0.2289], ["Ga", 0.1667, 0.3333, 0.2289], ["Ga", 0.3333, 0.6667, 0.2289], ["Ga", 0.3333, 0.1667, 0.2289], ["Ga", 0.5, 0.5, 0.2289], ["Ga", 0.6667, 0.8333, 0.2289], ["Ga", 0.5, 0.0, 0.2289], ["Ga", 0.6667, 0.3333, 0.2289], ["Ga", 0.8333, 0.6667, 0.2289], ["Ga", 0.8333, 0.1667, 0.2289], ["N", 0.1667, 0.6667, 0.243], ["N", 0.3333, 1.0, 0.243], ["N", 0.1667, 0.1667, 0.243], ["N", 0.3333, 0.5, 0.243], ["N", 0.5, 0.8333, 0.243], ["N", 0.5, 0.3333, 0.243], ["N", 0.6667, 0.6667, 0.243], ["N", 0.8333, 1.0, 0.243], ["N", 0.6667, 0.1667, 0.243], ["N", 0.8333, 0.5, 0.243], ["N", 0.0, 0.8333, 0.243], ["N", 1.0, 0.3333, 0.243], ["H", 0.3333, 1.0, 0.2654], ["H", 0.1667, 0.1667, 0.2654], ["H", 0.3333, 0.5, 0.2654], ["H", 0.5, 0.8333, 0.2654], ["H", 0.6667, 0.6667, 0.2654], ["H", 0.6667, 0.1667, 0.2654], ["H", 0.8333, 0.5, 0.2654], ["H", 0.0, 0.8333, 0.2654], ["H", 1.0, 0.3333, 0.2654], ["O", 0.8368, 0.7255, 0.8994], ["O", 0.3424, 0.1429, 0.7675], ["O", 0.831, 0.1616, 0.6618], ["Y", 0.2659, 0.3052, 0.935], ["O", 0.3128, 0.6379, 0.6596], ["O", 0.0552, 0.2983, 0.8456], ["O", 0.3258, 0.1686, 0.9587], ["Y", 0.8322, 0.9608, 0.6832], ["O", 0.7942, 0.2198, 0.8168], ["O", 0.3381, 0.5813, 0.8518], ["O", 0.8995, 0.335, 0.8903], ["O", 0.616, 0.391, 0.7686], ["Y", 0.9096, 0.8922, 0.8104], ["O", 0.12, 0.7589, 0.7719], ["O", 0.0083, 0.9889, 0.9601], ["O", 0.1227, 0.9638, 0.7276], ["O", 0.9848, 0.4484, 0.6578], ["O", 0.3382, 0.1999, 0.6578], ["O", 0.8882, 0.66, 0.6578], ["Y", 0.847, 0.5839, 0.8645], ["O", 0.7358, 0.685, 0.8403], ["Y", 0.7355, 0.8213, 0.8751], ["Y", 0.8284, 0.1328, 0.7454], ["O", 0.6447, 0.8346, 0.6585], ["O", 0.3395, 0.3136, 0.7255], ["Y", 0.1358, 0.1644, 0.8624], ["Ti", 0.4688, 0.2692, 0.738], ["O", 0.7569, 0.7486, 0.7129], ["O", 0.6357, 0.3704, 0.7147], ["Ti", 0.4907, 0.9356, 0.8658], ["Y", 0.1337, 0.1478, 0.7516], ["O", 0.9126, 0.0026, 0.8512], ["Y", 0.0274, 0.3762, 0.8026], ["O", 0.1787, 0.9702, 0.9032], ["Y", 0.5466, 0.8481, 0.9348], ["O", 0.1864, 0.8376, 0.6575], ["Y", 0.4621, 0.8219, 0.6832], ["O", 0.7011, 0.4158, 0.8304], ["Y", 0.2145, 0.0201, 0.6809], ["O", 0.4311, 0.6404, 0.7178], ["O", 0.9958, 0.504, 0.9582], ["Y", 0.3487, 0.0165, 0.9349], ["Y", 0.3165, 0.934, 0.749], ["O", 0.5049, 0.1578, 0.8129], ["Y", 0.9294, 0.7808, 0.741], ["O", 0.018, 0.785, 0.8311], ["Y", 0.8122, 0.3505, 0.9331], ["O", 0.6571, 0.3649, 0.9582], ["O", 0.0144, 0.5494, 0.8316], ["Y", 0.6122, 0.7815, 0.7447], ["O", 0.0663, 0.6571, 0.8923], ["O", 0.685, 0.4264, 0.8952], ["O", 0.3505, 0.862, 0.8389], ["Ti", 0.7928, 0.4091, 0.7403], ["O", 0.5671, 0.6881, 0.7883], ["O", 0.0147, 0.9875, 0.6594], ["O", 0.1098, 0.2912, 0.9623], ["Y", 0.91, 0.0919, 0.9386], ["Y", 0.0966, 0.486, 0.8702], ["Ti", 0.3912, 0.5342, 0.8848], ["O", 0.2572, 0.779, 0.7135], ["O", 0.4341, 0.1098, 0.7162], ["Y", 0.819, 0.1514, 0.8623], ["O", 0.1784, 0.8279, 0.9574], ["O", 0.6915, 0.2142, 0.7611], ["O", 0.8999, 0.4661, 0.7774], ["O", 0.4632, 0.4792, 0.9575], ["Y", 0.1832, 0.8593, 0.865], ["O", 0.7377, 0.9945, 0.9025], ["Y", 0.6527, 0.5454, 0.9321], ["O", 0.6747, 0.3564, 0.6572], ["Y", 0.7047, 0.5496, 0.6828], ["O", 0.1329, 0.0846, 0.8026], ["O", 0.2937, 0.095, 0.8495], ["O", 0.7124, 0.8686, 0.9601], ["O", 0.2261, 0.5557, 0.7893], ["Y", 0.9979, 0.8263, 0.9332], ["Ti", 0.0005, 0.3123, 0.6831], ["Y", 0.6397, 0.1921, 0.6852], ["O", 0.5492, 0.6692, 0.9029], ["O", 0.6017, 0.884, 0.8473], ["Ti", 0.9937, 0.6513, 0.799], ["O", 0.8677, 0.9409, 0.763], ["Ti", 0.6799, 0.2742, 0.7995], ["O", 0.0269, 0.2518, 0.7675], ["Y", 0.0746, 0.6419, 0.6815], ["O", 0.5865, 0.1233, 0.8716], ["O", 0.2431, 0.5038, 0.9076], ["Y", 0.6193, 0.5363, 0.8037], ["Y", 0.526, 0.2831, 0.8616], ["O", 0.4248, 0.8213, 0.7649], ["O", 0.8141, 0.1937, 0.9605], ["O", 0.9813, 0.1569, 0.7099], ["Y", 0.4107, 0.7265, 0.8099], ["O", 0.8415, 0.3064, 0.7149], ["O", 0.8497, 0.683, 0.7852], ["Y", 0.1807, 0.642, 0.9351], ["O", 0.6619, 0.965, 0.7157], ["O", 0.5167, 0.5168, 0.6598], ["Ti", 0.3293, 0.1623, 0.81], ["O", 0.3603, 0.6897, 0.9599], ["O", 0.9015, 0.5821, 0.7201], ["Y", 0.331, 0.4586, 0.685], ["O", 0.0762, 0.178, 0.9052], ["O", 0.8327, 0.6625, 0.9596], ["O", 0.5047, 0.9967, 0.9589], ["O", 0.3803, 0.3603, 0.8865], ["O", 0.1392, 0.317, 0.6593], ["O", 0.5009, 0.0088, 0.6592], ["Y", 0.2472, 0.6131, 0.7433], ["O", 0.3863, 0.8634, 0.9008], ["O", 0.4109, 0.3415, 0.8206], ["O", 0.1305, 0.4632, 0.7068]]}, "definitions": "The barrier for holes is the channel's valence edge less the insulator's, and that for electrons is the insulator's conduction edge less the channel's. By our own rule, the glass's valence edge passes over one filled level for every 20 anions, which in oxides usually puts it 0.2 to 0.7 eV under the highest, and with nitrogen can put it further. Its conduction edge passes over up to as many empty levels that are spread over fewer than ten atoms.", "run_times": ["r²SCAN and HSE06 on the channel's crystal (4 atoms): 11 s on 16 vCPUs (Intel Xeon).", "melt, quench and vibrations of the glass with PET-MAD, 6 runs (104 atoms): 2,164 to 2,673 s each on 4 vCPUs (AMD EPYC).", "r²SCAN relaxation of the glass in the DFT code, 6 runs (104 atoms): 203 to 1,506 s each on 16 vCPUs (AMD EPYC, Intel Xeon).", "levels of the glass in the DFT code, once with HSE06 and twice with dielectric-dependent PBE0, 6 runs (104 atoms): 273 to 730 s each on 16 vCPUs (AMD EPYC, Intel Xeon).", "melt and quench of the insulator on the channel with PET-MAD, 10 runs (281 atoms): 1,304 to 1,877 s each on 16 vCPUs (AMD EPYC).", "r²SCAN relaxation of the stack in the DFT code, 10 runs (371 atoms): 334 to 1,432 s each on 16 vCPUs (AMD EPYC, Intel Xeon)."]}